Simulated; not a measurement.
{"formula": "MgCo3B2", "space_group": "P6/mmm", "property": "plasma frequency and Fermi velocity", "method": {"name": "r²SCAN", "program": "The DFT code and BoltzTraP2 26.3.1", "known_error": "In our tests on 28 metals, its plasma frequencies missed the measured ones by 13% in the median and were mostly too high, most of all in the magnets Fe and FeSn, at 1.7 and 2.6 times the measured."}, "notes": ["BoltzTraP2 interpolated the bands from 666 irreducible k-points. The sums over the Fermi surface are at 300 K, without spin–orbit coupling. The plasma frequency is Drude's, unscreened. All electrons are taken to have one mean free path λ, which isn't calculated. Correlations that make electrons heavier are left out.", "The remaining notes are on the crystal's structure and ground state.", "r²SCAN puts the magnetic metals Cr, Fe and Co too low in energy beside many of their compounds, so one that has been made can seem unstable, most of all where that element is among its competing phases."], "caution": "The crystal's structure or ground state is in some doubt; see the notes after the results.", "structure": {"cell": {"a": 5.042, "c": 2.702}, "sites": [["Mg", "1a", 0, 0, 0], ["Co", "3g", 0.5, 0, 0.5], ["B", "2c", "1/3", "2/3", 0]], "relaxed_in": "r²SCAN", "starting_structure": "a calculated one, made by putting other elements into a structure from the Materials Project or the Crystallography Open Database and relaxing it with the learned potential PET-OMat"}, "values": {"plasma_frequency_eV": 3.9, "rms_fermi_velocity_1e5_m_per_s": 4.76, "resistivity_times_mean_free_path_1e-16_ohm_m2": 15.7, "lowest_plasma_frequency_eV": 3.63, "highest_plasma_frequency_eV": 4.4, "resistivity_times_mean_free_path_along_best_axis_1e-16_ohm_m2": 13.2, "resistivity_times_mean_free_path_along_worst_axis_1e-16_ohm_m2": 17.3}, "ground_state": {"method": "r²SCAN", "program": "dft", "energy_above_hull_meV_per_atom": 24, "magnetic_order": "none"}, "notes_on_the_results": {"notes": ["The plasma frequency is 3.63 eV in the ab plane and 4.40 along c, with a root mean square of 3.90. On their own k-mesh, these sums have 0.25 states per eV and atom at the Fermi level.", "The resistivity times λ is 17.3 × 10⁻¹⁶ Ω m² in the ab plane and 13.2 along c, with a harmonic mean of 15.7.", "The remaining notes are on the crystal's structure and ground state.", "Another structure of this formula, one built by analogy with a form of MgNi₃B₂, in space group P6_422, lies 16 meV per atom below the crystal."]}, "run_times": {"this_property": ["r²SCAN single point with band energies, 4 runs (6 atoms, 960 k-points): from 9 s to 12 s (both of those: bands at 320 k-points) on 4 vCPUs (AMD EPYC), summing to 43 s.", "r²SCAN single point with band energies (6 atoms, 960 k-points, bands at 666 k-points): 7 s on 16 vCPUs (AMD EPYC).", "BoltzTraP2, band interpolation and Boltzmann transport, 3 runs (6 atoms, 5 bands): from 4 s (108 irreducible k-points) to 8 s (666 irreducible k-points) on 4 vCPUs (AMD EPYC), summing to 17 s.", "Together these used 5.9 vCPU-minutes."]}}